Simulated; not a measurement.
{"title": "The residual resistivity of amorphous Re2Al", "composition, at.%": {"Re": 66.7, "Al": 33.3}, "the perfect crystal": "Re2Al (C11b), I4/mmm (139)", "series": ["The residual resistivity of amorphous Re–Al", "The residual resistivity of Re2Al (C11b) as it loses its order", "The residual resistivity of amorphous aluminides"], "method": "The Kubo–Greenwood formula, summed by our own script on the levels and velocities of plane-wave PAW DFT in VASP 6.6.1, in r²SCAN, PBEsol and LDA, all on structures that PBEsol relaxed at 400 eV on 2×2×2 k-points. Each method has one self-consistent run on each cell, on 8 other inequivalent k-points, at 400 eV, with a Gaussian smearing of 0.1 eV and the PBE PAW datasets Al and Re. The runs have no spin, and no moments were tried. A periodic cell conducts perfectly by itself, so each one's conductivity, as a mean over directions, was summed with an added scattering rate η of 0.1 to 0.5 eV (a Lorentzian's half width), and fitted to 1/(ρ + aη) + cη. The result is the cells' mean ρ, and the extrapolation is our own. The atoms are at rest, so it leaves out phonons, as well as grain boundaries, surfaces, spin–orbit coupling and localisation beyond the cell.", "structures found by": "Three glasses of 141 atoms in a cube were quenched on the learned potential PET-MAD-XS, which has no spin, with every mass set to 40 u. Each random packing was held at 4200 K for 4 ps, cooled to 1260 K at a fixed volume, in 20 ps, and then further at zero pressure. The learned potential PET-MAD relaxed its atoms, and PBEsol then relaxed those and its volume. That is a far faster quench than any real one, and a deposited film may be less dense, differently ordered, partly crystalline or of several phases.", "our tests": "We haven't tested the size of the glass's cell, or the speed of its quench.", "lab check": "This method missed its lab check on glasses. r²SCAN (or PBEsol, for one with moments) was off by a factor of 1.5 on average, where our limit for passing is 1.35, against the measured resistivities of 14 amorphous alloys of transition metals with Si, Al or N. It was too low for 12 of them, and sevenfold too low for the richest in Si. It also put two of Ti with Si in the wrong order, among three pairs that differ only in composition. All were of two elements, only one had N, and none had Cu, Ru, Rh, Ir, B, C, O or two transition metals.", "doubts": ["Some of these results are doubtful; see the notes after them."], "results": {"r²SCAN": {"the residual resistivity, in µΩ·cm": 168, "the same from each cell alone, µΩ·cm": [172, 167, 165], "the same from η of 0.2 to 0.6 eV, µΩ·cm": 167, "states at the Fermi level, per eV and atom": 0.59, "the perfect crystal's states there": 0.45, "energy over the perfect crystal, eV per atom": 0.34}, "PBEsol": {"the residual resistivity, in µΩ·cm": 160, "the same from each cell alone, µΩ·cm": [163, 159, 158], "the same from η of 0.2 to 0.6 eV, µΩ·cm": 160, "states at the Fermi level, per eV and atom": 0.64, "the perfect crystal's states there": 0.46, "energy over the perfect crystal, eV per atom": 0.324}, "LDA": {"the residual resistivity, in µΩ·cm": 158, "the same from each cell alone, µΩ·cm": [161, 157, 156], "the same from η of 0.2 to 0.6 eV, µΩ·cm": 157, "states at the Fermi level, per eV and atom": 0.64, "the perfect crystal's states there": 0.46, "energy over the perfect crystal, eV per atom": 0.332}}, "the methods' range, as % of their mean": 6, "each element's rough share of the states at the Fermi level within the atoms' spheres, in r²SCAN, %": {"Re": 97, "Al": 3}, "the relaxed cells, in PBEsol": {"density, g/cm³": 14.8, "the perfect crystal's density, g/cm³": 15.7, "swelling over the perfect crystal with as many atoms, % by volume (unsure by 0.5 points or more)": 5.9, "shortest and typical distance from an atom of the first element to the nearest of the second, Å": {"Al–Al": [2.52, 2.66], "Al–Re": [2.45, 2.57], "Re–Re": [2.41, 2.54]}}, "the first cell": {"vectors, Å": [[12.833, 0.0, 0.0], [0.0, 12.833, 0.0], [0.0, 0.0, 12.833]], "atoms, Å": [["Al", 4.01, 11.98, 8.36], ["Al", 11.18, 12.61, 0.56], ["Al", 1.5, 8.07, 2.7], ["Al", 3.26, 4.08, 3.67], ["Al", 9.75, 4.06, 10.71], ["Al", 12.56, 1.87, 1.93], ["Al", 5.16, 3.31, 5.44], ["Al", 1.13, 2.08, 10.07], ["Al", 7.72, 1.99, 9.45], ["Al", 4.75, 9.88, 0.27], ["Al", 6.97, 9.97, 6.5], ["Al", 11.45, 4.09, 3.01], ["Al", 7.11, 10.13, 11.61], ["Al", 12.05, 4.67, 0.31], ["Al", 10.03, 12.73, 8.29], ["Al", 4.7, 8.33, 2.43], ["Al", 1.52, 8.32, 5.67], ["Al", 3.11, 9.88, 4.08], ["Al", 10.75, 7.97, 0.06], ["Al", 9.51, 8.39, 5.42], ["Al", 3.17, 3.37, 1.22], ["Al", 11.17, 2.15, 9.38], ["Al", 9.3, 0.17, 5.28], ["Al", 2.6, 1.31, 2.78], ["Al", 3.16, 12.33, 0.14], ["Al", 9.5, 8.77, 10.57], ["Al", 2.45, 1.13, 7.96], ["Al", 9.61, 3.59, 5.08], ["Al", 5.64, 5.92, 4.07], ["Al", 6.89, 12.59, 7.94], ["Al", 1.05, 1.05, 12.67], ["Al", 4.7, 6.08, 9.67], ["Al", 9.61, 11.87, 10.91], ["Al", 6.98, 5.86, 1.71], ["Al", 9.77, 8.63, 2.66], ["Al", 0.77, 4.11, 8.01], ["Al", 11.98, 9.57, 6.48], ["Al", 0.31, 6.39, 9.12], ["Al", 3.14, 6.58, 4.34], ["Al", 8.07, 4.14, 12.73], ["Al", 0.6, 8.64, 0.16], ["Al", 10.07, 2.8, 0.99], ["Al", 9.79, 5.9, 1.44], ["Al", 12.59, 8.44, 10.52], ["Al", 5.85, 6.63, 12.23], ["Al", 1.55, 11.13, 6.84], ["Al", 7.83, 8.2, 0.75], ["Re", 6.92, 10.4, 1.67], ["Re", 11.06, 6.34, 10.83], ["Re", 2.56, 10.02, 11.49], ["Re", 2.31, 4.82, 9.89], ["Re", 8.64, 6.46, 11.9], ["Re", 10.84, 6.22, 4.23], ["Re", 12.49, 4.26, 10.44], ["Re", 7.47, 2.04, 4.2], ["Re", 6.36, 1.9, 11.8], ["Re", 8.45, 8.25, 7.87], ["Re", 9.41, 10.22, 0.27], ["Re", 0.71, 10.83, 9.66], ["Re", 0.8, 6.33, 11.9], ["Re", 3.02, 9.61, 8.81], ["Re", 8.3, 10.6, 8.96], ["Re", 7.02, 7.25, 5.96], ["Re", 6.96, 12.74, 2.7], ["Re", 6.5, 12.59, 5.4], ["Re", 11.49, 10.33, 11.72], ["Re", 6.83, 5.96, 8.07], ["Re", 9.53, 10.7, 6.67], ["Re", 4.87, 1.16, 6.93], ["Re", 4.66, 11.38, 10.84], ["Re", 7.1, 8.37, 3.49], ["Re", 4.7, 5.62, 6.58], ["Re", 5.8, 12.31, 0.04], ["Re", 10.46, 2.07, 6.99], ["Re", 12.09, 9.99, 1.89], ["Re", 0.5, 2.08, 6.53], ["Re", 11.73, 2.31, 11.97], ["Re", 8.4, 6.27, 3.96], ["Re", 4.27, 5.74, 1.83], ["Re", 9.48, 11.54, 2.38], ["Re", 5.51, 4.06, 0.13], ["Re", 5.59, 10.59, 4.1], ["Re", 11.53, 1.77, 4.59], ["Re", 10.78, 10.45, 4.39], ["Re", 4.91, 7.93, 7.85], ["Re", 9.12, 1.68, 11.64], ["Re", 7.15, 12.54, 10.47], ["Re", 3.41, 1.94, 11.84], ["Re", 11.0, 7.71, 8.42], ["Re", 12.1, 8.29, 4.11], ["Re", 4.87, 1.49, 1.29], ["Re", 1.49, 3.64, 12.21], ["Re", 11.84, 12.38, 6.16], ["Re", 4.63, 3.55, 10.34], ["Re", 4.43, 10.33, 6.57], ["Re", 4.76, 8.61, 10.82], ["Re", 0.69, 5.8, 3.94], ["Re", 5.97, 3.48, 7.97], ["Re", 7.42, 2.14, 1.32], ["Re", 5.86, 3.59, 2.82], ["Re", 12.21, 6.83, 1.84], ["Re", 9.51, 5.97, 6.57], ["Re", 4.92, 1.16, 9.57], ["Re", 3.39, 3.62, 7.77], ["Re", 2.48, 7.51, 10.37], ["Re", 8.15, 10.6, 4.22], ["Re", 7.31, 4.55, 5.67], ["Re", 3.44, 12.28, 5.07], ["Re", 2.34, 10.11, 1.5], ["Re", 0.84, 3.09, 3.95], ["Re", 0.72, 10.61, 4.21], ["Re", 0.83, 8.72, 8.19], ["Re", 2.0, 4.71, 5.85], ["Re", 0.71, 11.35, 12.46], ["Re", 1.08, 12.24, 2.03], ["Re", 11.77, 12.44, 3.3], ["Re", 9.06, 6.22, 9.29], ["Re", 9.57, 1.2, 2.85], ["Re", 5.87, 10.12, 8.97], ["Re", 1.07, 0.34, 4.68], ["Re", 4.25, 11.75, 2.4], ["Re", 8.24, 12.64, 0.26], ["Re", 11.98, 4.28, 5.84], ["Re", 6.95, 4.61, 10.36], ["Re", 11.1, 10.26, 8.95], ["Re", 8.59, 4.05, 2.79], ["Re", 0.09, 0.14, 8.36], ["Re", 4.84, 8.28, 5.21], ["Re", 3.42, 5.4, 12.12], ["Re", 2.44, 12.69, 10.45], ["Re", 7.81, 1.93, 6.68], ["Re", 12.38, 6.72, 6.51], ["Re", 11.11, 4.69, 8.3], ["Re", 6.95, 7.7, 10.06], ["Re", 2.88, 2.07, 5.43], ["Re", 4.98, 1.24, 3.89], ["Re", 2.59, 6.57, 7.79], ["Re", 12.05, 0.06, 10.82], ["Re", 3.11, 7.74, 0.31], ["Re", 1.66, 5.5, 1.48], ["Re", 8.68, 3.95, 8.06]]}, "notes_on_the_results": {"doubts": ["A relaxation stopped early, with forces of up to 0.10 eV/Å and pressures of up to 0.3 GPa."]}, "run_times": ["melting and quenching, on the learned potential PET-MAD-XS, 3 runs (141 atoms): 1,362 to 1,370 s each on 4 vCPUs (AMD EPYC).", "relaxations with the learned potential PET-MAD, and not DFT, 4 runs (141 to 210 atoms): 29 to 53 s each on 4 vCPUs (AMD EPYC).", "PBEsol relaxation, in VASP, 12 runs (141 to 210 atoms): 1,057 to 2,844 s each on 32 vCPUs (AMD EPYC, Intel Xeon).", "r²SCAN single point with optical matrix elements, in VASP, 6 runs (141 to 210 atoms): 1,446 to 3,973 s each on 32 vCPUs (AMD EPYC, Intel Xeon).", "PBEsol single point with optical matrix elements, in VASP, 6 runs (141 to 210 atoms): 1,026 to 2,951 s each on 32 vCPUs (AMD EPYC).", "LDA single point with optical matrix elements, in VASP, 6 runs (141 to 210 atoms): 1,370 to 3,943 s each on 32 vCPUs (AMD EPYC, Intel Xeon)."]}